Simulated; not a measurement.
{"series": "A metal's adatom takes a ligand from the terrace and desorbs (the metal and its face: Pd on Pd(111); the element that it takes: F; the atoms of that element that it already has: 1; its other ligands, which are O atoms: 0)", "what_changes": "the atoms of that element on the cell's terrace", "about": "These values are gathered from the members' own records, and the series may have further members that aren't given here. A pair of members is compared in the methods that have both. The methods disagree on it if two put it in opposite orders, each by more than any stated margin, and it's otherwise too close to tell if one is within that margin. Signs are counted likewise. A percentage is null where the mean size is within the margin. Agreement between methods doesn't show that they're right.", "quantities": [{"quantity": "the barrier to the ligand's uptake, from the lowest earlier minimum, in eV", "methods_and_checks": ["Plane-wave PAW DFT on slabs in the DFT code, with no zero-point terms. A learned potential proposed the structures, r²SCAN+rVV10 converged them, and any other method is a single point on those. This sort of step hasn't been checked against measurements. In a related check of 14 measured bonds of H, O, Cl and I atoms to metals, r²SCAN+rVV10 overbound by a mean 12% (28% in the four with a halogen), where RPBE erred by 5%. The methods' agreement is therefore also counted without them. Each member's path starts from just one arrangement. So a difference of several tenths of an eV, or as much as a barrier itself, may only reflect the side from which the ligand comes, or a missed path."], "members": [{"member": "1", "note": "Its own record lists a doubt. The barrier's saddle is that of the approach across the terrace, with the new bond's atoms still 2.9 Å apart.", "r²SCAN+rVV10": 0.01, "rev-vdW-DF2": 0.0, "RPBE": -0.01}, {"member": "4", "note": "Its own record lists a doubt. The barrier's saddle is that of the approach across the terrace, with the new bond's atoms still 3.0 Å apart. Its path ends 0.15 eV above the lowest adsorbed product found.", "r²SCAN+rVV10": 0.0, "rev-vdW-DF2": 0.0, "RPBE": -0.01}], "agreement": {"margin": 0.03, "rev-vdW-DF2 against r²SCAN+rVV10": {"on_each_member's_sign": {"agree": 0, "disagree": 0, "too_close_to_tell": 2}, "on_each_pair's_order": {"agree": 0, "disagree": 0, "too_close_to_tell": 1}, "mean_difference": -0.005, "mean_absolute_difference_as_percent_of_the_mean_size": null, "mean_absolute_difference_in_changes_between_members_as_percent_of_their_mean_size": null}, "RPBE against r²SCAN+rVV10": {"on_each_member's_sign": {"agree": 0, "disagree": 0, "too_close_to_tell": 2}, "on_each_pair's_order": {"agree": 0, "disagree": 0, "too_close_to_tell": 1}, "mean_difference": -0.015, "mean_absolute_difference_as_percent_of_the_mean_size": null, "mean_absolute_difference_in_changes_between_members_as_percent_of_their_mean_size": null}}}, {"quantity": "the reaction energy of the ligand's uptake, to the lowest adsorbed product found, in eV", "methods_and_checks": ["Plane-wave PAW DFT on slabs in the DFT code, with no zero-point terms. A learned potential proposed the structures, r²SCAN+rVV10 converged them, and any other method is a single point on those. This sort of step hasn't been checked against measurements. In a related check of 14 measured bonds of H, O, Cl and I atoms to metals, r²SCAN+rVV10 overbound by a mean 12% (28% in the four with a halogen), where RPBE erred by 5%. The methods' agreement is therefore also counted without them."], "members": [{"member": "1", "note": "Its own record lists a doubt.", "r²SCAN+rVV10": -0.7, "rev-vdW-DF2": -0.79, "RPBE": -0.82}, {"member": "4", "note": "Its own record lists a doubt.", "r²SCAN+rVV10": -0.92, "rev-vdW-DF2": -0.9, "RPBE": -0.93}], "agreement": {"margin": 0.03, "rev-vdW-DF2 against r²SCAN+rVV10": {"on_each_member's_sign": {"agree": 2, "disagree": 0}, "on_each_pair's_order": {"agree": 1, "disagree": 0}, "mean_difference": -0.035, "mean_absolute_difference_as_percent_of_the_mean_size": 6.8, "mean_absolute_difference_in_changes_between_members_as_percent_of_their_mean_size": 50.0}, "RPBE against r²SCAN+rVV10": {"on_each_member's_sign": {"agree": 2, "disagree": 0}, "on_each_pair's_order": {"agree": 1, "disagree": 0}, "mean_difference": -0.065, "mean_absolute_difference_as_percent_of_the_mean_size": 8.0, "mean_absolute_difference_in_changes_between_members_as_percent_of_their_mean_size": 50.0}}}, {"quantity": "the desorption energy of the lowest adsorbed product found, in eV", "methods_and_checks": ["Plane-wave PAW DFT on slabs in the DFT code, with no zero-point terms. A learned potential proposed the structures, r²SCAN+rVV10 converged them, and any other method is a single point on those. This sort of step hasn't been checked against measurements. In a related check of 14 measured bonds of H, O, Cl and I atoms to metals, r²SCAN+rVV10 overbound by a mean 12% (28% in the four with a halogen), where RPBE erred by 5%. The methods' agreement is therefore also counted without them."], "members": [{"member": "1", "note": "Its own record lists a doubt.", "r²SCAN+rVV10": 3.54, "rev-vdW-DF2": 3.06, "RPBE": 1.93}, {"member": "4", "note": "Its own record lists a doubt.", "r²SCAN+rVV10": 3.49, "rev-vdW-DF2": 2.99, "RPBE": 1.84}], "agreement": {"margin": 0.03, "all methods but RPBE": {"on_each_member's_sign": {"agree": 2, "disagree": 0}, "on_each_pair's_order": {"agree": 1, "disagree": 0}}, "all methods": {"on_each_member's_sign": {"agree": 2, "disagree": 0}, "on_each_pair's_order": {"agree": 1, "disagree": 0}}, "rev-vdW-DF2 against r²SCAN+rVV10": {"on_each_member's_sign": {"agree": 2, "disagree": 0}, "on_each_pair's_order": {"agree": 1, "disagree": 0}, "mean_difference": -0.49, "mean_absolute_difference_as_percent_of_the_mean_size": 13.9, "mean_absolute_difference_in_changes_between_members_as_percent_of_their_mean_size": 40.0}, "RPBE against r²SCAN+rVV10": {"on_each_member's_sign": {"agree": 2, "disagree": 0}, "on_each_pair's_order": {"agree": 1, "disagree": 0}, "mean_difference": -1.63, "mean_absolute_difference_as_percent_of_the_mean_size": 46.4, "mean_absolute_difference_in_changes_between_members_as_percent_of_their_mean_size": 80.0}}}, {"quantity": "the reaction energy, to the product in the gas, in eV", "methods_and_checks": ["Plane-wave PAW DFT on slabs in the DFT code, with no zero-point terms. A learned potential proposed the structures, r²SCAN+rVV10 converged them, and any other method is a single point on those. This sort of step hasn't been checked against measurements. In a related check of 14 measured bonds of H, O, Cl and I atoms to metals, r²SCAN+rVV10 overbound by a mean 12% (28% in the four with a halogen), where RPBE erred by 5%. The methods' agreement is therefore also counted without them."], "members": [{"member": "1", "note": "Its own record lists a doubt.", "r²SCAN+rVV10": 2.83, "rev-vdW-DF2": 2.27, "RPBE": 1.11}, {"member": "4", "note": "Its own record lists a doubt.", "r²SCAN+rVV10": 2.57, "rev-vdW-DF2": 2.08, "RPBE": 0.91}], "agreement": {"margin": 0.03, "all methods but RPBE": {"on_each_member's_sign": {"agree": 2, "disagree": 0}, "on_each_pair's_order": {"agree": 1, "disagree": 0}}, "all methods": {"on_each_member's_sign": {"agree": 2, "disagree": 0}, "on_each_pair's_order": {"agree": 1, "disagree": 0}}, "rev-vdW-DF2 against r²SCAN+rVV10": {"on_each_member's_sign": {"agree": 2, "disagree": 0}, "on_each_pair's_order": {"agree": 1, "disagree": 0}, "mean_difference": -0.525, "mean_absolute_difference_as_percent_of_the_mean_size": 19.4, "mean_absolute_difference_in_changes_between_members_as_percent_of_their_mean_size": 26.9}, "RPBE against r²SCAN+rVV10": {"on_each_member's_sign": {"agree": 2, "disagree": 0}, "on_each_pair's_order": {"agree": 1, "disagree": 0}, "mean_difference": -1.69, "mean_absolute_difference_as_percent_of_the_mean_size": 62.6, "mean_absolute_difference_in_changes_between_members_as_percent_of_their_mean_size": 23.1}}}]}